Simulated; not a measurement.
{"formula": "Ca3La4", "space_group": "I4/mmm", "property": "relaxed structure and formation energy", "method": {"name": "r²SCAN", "program": "dft", "known_error": "On alloys and other crystals with few anions or none in our tests, it missed measured formation enthalpies by 0.05 eV per atom and volumes by 1.5% on average. Its competing phases and elements may have used any of our builds. Put on one zero, their energies agreed within 0.13 meV per atom in nine of ten, but about one magnetic run in fifty ended in another state."}, "notes": ["A learned potential took the relaxation's first steps, and DFT finished it. No distortion of lower symmetry was looked for, except any that an order of spins or orbitals brings, so the crystal may be unstable against one.", "The hull is built from a list of measured and predicted phases of these elements, in the same method. Most of those were relaxed by a learned potential and then loosely by DFT, which in a few left the potential's cell as it was.", "The states at the Fermi level are averaged over about 0.1 eV.", "A label such as Ca1 counts that element's sites, in the structure's order.", "The formation energy is relative to fcc Ca and double hcp La.", "Our list of phases has no other structure of this formula, so none was compared."], "caution": "Some of these results are doubtful; see the notes after them.", "values": {"formation_energy_eV_per_atom": 0.017, "energy_above_hull_meV_per_atom": 17, "cohesive_energy_eV_per_atom": 3.12, "band_gap_eV": 0.0, "states_at_fermi_level_per_eV_per_atom": 1.04, "unenhanced_sommerfeld_coefficient_mJ_per_K2_per_mol_of_atoms": 2.45, "density_g_per_cm3": 3.95, "volume_Å3_per_atom": 40.54, "magnetic_order": "antiferromagnetic", "kind_of_order_is_decided_in_this_method": true, "net_moment_μB_per_formula_unit": 0.0, "dimensions_of_bonding": 3, "is_polar": false, "nearest_neighbours_Å": {"La–La": 3.68, "Ca–Ca": 3.82}, "neighbours": {"Ca1": "4 Ca at 3.82 Å and 8 La at 3.94 Å [cuboctahedron]", "Ca2": "8 Ca (4 at 3.82 and 4 at 3.98 Å) and 4 La at 3.95 Å [cuboctahedron]", "La1": "8 La (4 at 3.68 and 4 at 3.82 Å) and 4 Ca at 3.95 Å [cuboctahedron]", "La2": "8 La (4 at 3.68 and 4 at 3.82 Å) and 4 Ca at 3.94 Å [cuboctahedron]"}, "lowest_mixture_of_other_formulas": [{"formula": "La", "share_of_atoms": 0.571}, {"formula": "Ca", "share_of_atoms": 0.429}], "energy_above_that_mixture_meV_per_atom": 17}, "structure": {"cell": {"a": 3.822, "c": 38.85}, "sites": [["Ca", "2a", 0, 0, 0], ["Ca", "4e", 0, 0, 0.2876], ["La", "4e", 0, 0, 0.1384], ["La", "4e", 0, 0, 0.4261]], "relaxed_in": "r²SCAN", "before_relaxation": {"source": "a calculated one from the Alexandria database", "space_group": "I4/mmm", "cell": {"a": 3.799, "c": 38.056}, "sites": [["Ca", "2a", 0, 0, 0], ["Ca", "4e", 0, 0, 0.2879], ["La", "4e", 0, 0, 0.1381], ["La", "4e", 0, 0, 0.4257]]}}, "notes_on_the_results": {"notes": ["The relaxed crystal is itself among the listed phases, one from Alexandria.", "DFT often gives a metal weak moments that the real one lacks, so this one's may not be real.", "In its magnetic order, a distortion strains the crystal by up to 0.3%, which is averaged out in the structure that is given."]}, "run_times": {"relaxation_and_ground_state": ["The learned potential PET-MAD, first guess at the structure, which DFT may not use (7 atoms): 13 s on 4 vCPUs (AMD EPYC).", "r²SCAN single point, 7 runs (7 atoms): from 11 s (121 k-points, light settings) to 44 s (121 k-points, spin-polarised, light settings) on 4 vCPUs (AMD EPYC), summing to 3.0 min.", "r²SCAN single point, 4 runs (14 atoms, 100 k-points, spin-polarised, light settings): 15 to 83 s each on 16 vCPUs (AMD EPYC), summing to 2.4 min.", "r²SCAN relaxation, 5 runs (spin-polarised): from 33 s (7 atoms, 169 k-points, 7 steps) to 2.0 min (14 atoms, 196 k-points, 3 steps) on 16 vCPUs (AMD EPYC), summing to 5.8 min.", "r²SCAN single point with band energies (14 atoms, 196 k-points, bands at 129 k-points, spin-polarised): 2.6 min on 16 vCPUs (AMD EPYC).", "Together these used 3.1 vCPU-hours."]}}